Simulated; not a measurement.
{"film": "borosilicate glass with four B to 15 Si", "gas": "HF", "bond": "B–O", "reaction": "B–O + HF → B–F + H–O", "method": "Plane-wave PAW DFT in VASP 6.6.1, at Γ, in fixed periodic cells with one molecule and no spin. The learned potential PET-MAD, with D3(BJ), proposed paths from each bond's roomiest sides, chose the bonds that DFT repeats, and chose the optimiser's steps. r²SCAN+rVV10 converged every minimum and saddle on its own forces at 400 eV, and relaxed down both sides of each saddle. Vibrations, and the energies that an outcome or a doubt quotes, are also at those settings. The other energies are single points at those structures, at 600 eV and with harder PAW datasets for most non-metals, in r²SCAN+rVV10, r²SCAN, rev-vdW-DF2 and PBE0-D3(BJ), of which the last three may prefer other structures. The top and the products were also tried as a triplet and with opposed spins, in r²SCAN+rVV10.", "cells": "The film is modelled by 5 periodic cells, with no surface, which were chosen from 12 for a low energy and a wide gap. Each was built from chosen groups, with no dangling bond, by Wooten, Winer and Weaire's bond switching on our own rough springs, at a chosen 2.12 g/cm³, so its chemistry is assumed, and a deposited film has more defects. The learned potential PET-MAD-S 1.6 then relaxed each, with or without a brief anneal, and kept whichever of 40 or more local disturbances lowered it, and r²SCAN+rVV10 relaxed it to zero stress. This record uses 3 of them, with their atoms relaxed again in VASP.", "atoms_in_a_cell": {"Si": 30, "B": 8, "O": 72}, "check_against_measurements": "These reactions missed our check against the literature, which is thin, and covers only H₂O and H₂ at Si–O, Ge–O, Si–Si and Si–N. With zero-point energies, r²SCAN+rVV10's lowest energies of reaction were 0.5 to 1.6 eV under four measured enthalpies, in silica, a sodium silicate and amorphous silicon, with one sign right. That mean error of 1.1 eV, or 530% of their size, misses both our first mark of 35% and the looser 0.3 eV that replaced it. Looking afterwards, we found each measured value between our lowest and typical ones, so these quickly made cells' most strained bonds are probably weaker than those that such measurements see. Only two of three measured orders were right, as H₂ came out harder to free from silicon than from its nitride. Two barriers met their mark of 25% on average, which says little: H₂'s release from silicon was 36% too high, and SiO₂'s typical barrier for H₂O matched a value that a model only extrapolates from the growth of cracks.", "known_errors": "In 14 such reactions of small molecules, all four functionals put the top too low against CCSD(T), by 0.16 to 0.23 eV on average (12 to 18%). So their agreement doesn't bound the error, and a rate may be 10³ to 10⁴ times too high at 25 °C, though tunnelling would raise the true one. Their energies of reaction were 0.03 to 0.05 eV off (4 to 8%). At 26 bonds in films, none of them a sulphide or selenide, our second DFT code agreed in r²SCAN+rVV10 to about 0.01 eV (1 to 2%). So did a 2×2×2 mesh, but for In₂O₃ and silicon's Si–Si, where it was 0.05 to 0.08 eV higher (3 to 13%). The search can miss the molecule's lowest pose near a bond, which leaves a barrier too low. The rest is by the learned potential. In a cell twice as wide, tops moved by 0.05 eV on average (3%) and products by 0.08 eV (13%), mostly down. The choice of random bonds leaves a typical value unsure by about 0.2 eV (11% of a top, and 27% of an energy of reaction), and a lowest value depends on these cells' few most strained bonds. In eight cases of silicon's compounds with no metal, a search with twice the effort moved no lowest or median top or energy of reaction by over 0.07 eV (7% of their mean size).", "definitions": "The molecule H–Y splits across one of the film's bonds M–X, to give M–Y and X–H. Here M is B, X is O, and Y is the molecule's F. Energies over the free gas include the strain of making room in a cell of fixed volume, which a surface would spare, and which can outweigh the bonds' own energies in a dense film or for a large molecule. The molecule reacts alone, inside the film. A second molecule, a surface, a charge or a radical can lower the barrier greatly. Other reactions, as where H goes to an atom that isn't bonded to M, weren't searched, and may be easier or end lower. These products too may lie lower once they have moved further apart. The top is the path's highest saddle, and the barrier counts from the lowest minimum found before it, which is usually the intact molecule near the bond or bound to M. Its way through the film to that minimum isn't included, and may be the slower step. The potential also proposed other forms of the molecule and of the products near the path's two ends, and the ways between those and the path weren't followed. The energy of reaction is that of the products' lowest form found. Where the film relaxed lower once the gas was taken away, energies count from that. Rates are for one bond, by harmonic transition-state theory, with no tunnelling or back reaction. Only the molecule, M, X and X's own H vibrate, none more softly than 60 cm⁻¹. A prefactor goes with the barrier as given, and so holds the zero-point term. The rate at 1 bar is the rate once there times the chance that a molecule is there, in equilibrium with an ideal gas, and free energies have each gas at 1 bar. The film needn't last at these temperatures.", "search": "The cells have 72 such bonds. The potential searched 24 at random, and 24 more whose tops or products were their cell's lowest in a quicker look at the rest. At the random ones it found a saddle at 24. Those counts aren't DFT's. At each bond with a barrier the potential then tried eight more poses of the intact molecule, and any in which the film had moved far or settled was passed over. DFT relaxed the lowest if it looked likely to add at least 0.08 eV and a tenth to the barrier, beyond any lasting change of the film at the path's start. ", "summary_eV": {"the lowest top over the free gas": {"r²SCAN+rVV10": 0.29, "r²SCAN": 0.43, "rev-vdW-DF2": 0.34, "PBE0-D3(BJ)": 0.44}, "the barrier at the bond with the lowest top": {"r²SCAN+rVV10": 0.88, "r²SCAN": 0.88, "rev-vdW-DF2": 0.82, "PBE0-D3(BJ)": 0.89}, "the lowest energy of reaction": {"r²SCAN+rVV10": -1.04, "r²SCAN": -0.91, "rev-vdW-DF2": -0.93, "PBE0-D3(BJ)": -0.92}, "a typical top over the free gas": {"r²SCAN+rVV10": 0.63, "r²SCAN": 0.77, "rev-vdW-DF2": 0.67, "PBE0-D3(BJ)": 0.79, "note": "It's over 3 bonds. M and X stay bonded at 2 of them."}, "a typical barrier": {"r²SCAN+rVV10": 1.08, "r²SCAN": 1.09, "rev-vdW-DF2": 1.04, "PBE0-D3(BJ)": 1.13, "note": "It's over 3 bonds. M and X stay bonded at 2 of them."}, "a typical energy of reaction": {"r²SCAN+rVV10": -0.34, "r²SCAN": -0.18, "rev-vdW-DF2": -0.25, "PBE0-D3(BJ)": -0.18, "note": "It's over 3 bonds. M and X stay bonded at 2 of them."}}, "methods_agree_on": {"the sign of the lowest energy of reaction": true, "the sign of a typical energy of reaction": true, "the order of the bonds' tops": false, "the order of their energies of reaction": true}, "bonds": [{"cell": 1, "atoms_M_and_X": [31, 70], "chosen_for": "a low top", "outcome": "The path has one saddle. The barrier counts from another minimum of the molecule's, which lies 0.12 eV under the path's start. M and X stay bonded in the products.", "over_the_free_gas_and_the_bare_film_eV": {"before the top": {"r²SCAN+rVV10": -0.48, "r²SCAN": -0.35, "rev-vdW-DF2": -0.42, "PBE0-D3(BJ)": -0.39}, "top": {"r²SCAN+rVV10": 0.38, "r²SCAN": 0.53, "rev-vdW-DF2": 0.42, "PBE0-D3(BJ)": 0.54}, "products": {"r²SCAN+rVV10": -0.49, "r²SCAN": -0.34, "rev-vdW-DF2": -0.37, "PBE0-D3(BJ)": -0.35}}, "barrier_eV": {"r²SCAN+rVV10": 0.86, "r²SCAN": 0.88, "rev-vdW-DF2": 0.84, "PBE0-D3(BJ)": 0.93}, "r²SCAN+rVV10": {"zero-point_energies_to_add_eV": {"before the top": 0.07, "top": -0.02, "products": 0.09}, "top's_imaginary_wavenumber_with_the_rest_of_the_film_held_per_cm": 908, "bare_film": {"M's_neighbours_Å": "O 1.36, O 1.36, O 1.37", "X's_neighbours_Å": "B 1.37, Si 1.63", "angles_at_X_from_M_degrees": [125], "distances_Å": {"M–X": 1.37}, "Bader_charges": {"M": 2.42, "X": -1.63}, "gap_at_Γ_eV": {"r²SCAN+rVV10": 6.2, "PBE0-D3(BJ)": 8.24}}, "before the top": {"distances_Å": {"M–X": 1.37, "M–Y": 3.05, "Y–H": 0.95, "X–H": 3.12}, "Bader_charges": {"M": 2.43, "X": -1.62, "Y": -0.8, "H": 0.77}, "Y's_neighbours_Å": "H 0.95", "gap_at_Γ_eV": {"r²SCAN+rVV10": 6.18, "PBE0-D3(BJ)": 8.23}}, "top": {"distances_Å": {"M–X": 1.52, "M–Y": 1.66, "Y–H": 1.15, "X–H": 1.23}, "Bader_charges": {"M": 2.44, "X": -1.57, "Y": -0.77, "H": 0.7}, "gap_at_Γ_eV": {"r²SCAN+rVV10": 6.21, "PBE0-D3(BJ)": 8.25}}, "products": {"distances_Å": {"M–X": 1.7, "M–Y": 1.38, "Y–H": 2.17, "X–H": 0.97}, "Bader_charges": {"M": 2.46, "X": -1.48, "Y": -0.86, "H": 0.68}, "Y's_neighbours_Å": "B 1.38", "gap_at_Γ_eV": {"r²SCAN+rVV10": 6.11, "PBE0-D3(BJ)": 8.15}}, "atoms_about_M_at_the_top_Å": "B(M) 0.00 0.00 0.00; O -0.11 -1.37 -0.03; O 0.57 0.67 -1.06; O(X) -1.19 0.74 0.59; F(Y) 0.77 0.52 1.38; H(H) -0.30 0.95 1.42; B 1.46 0.27 -2.02; Si -0.77 -2.48 -1.01; Si -2.65 1.13 -0.05; O -3.29 -0.29 -0.51; O 1.65 -1.82 2.34; O -2.45 2.11 -1.30; O -3.53 1.82 1.13", "rates": {"25 °C": {"log10_prefactor_per_s": 13.4, "log10_rate_once_there_per_s": -1.1, "log10_rate_at_1_bar_per_s": -1.2, "its_range_over_the_methods": [-3.1, -1.2], "free_energy_of_reaction_eV": 0.01}, "400 °C": {"log10_prefactor_per_s": 12.4, "log10_rate_once_there_per_s": 6.0, "log10_rate_at_1_bar_per_s": 2.8, "its_range_over_the_methods": [1.6, 2.8], "free_energy_of_reaction_eV": 0.57}, "900 °C": {"log10_prefactor_per_s": 12.1, "log10_rate_once_there_per_s": 8.5, "log10_rate_at_1_bar_per_s": 4.0, "its_range_over_the_methods": [3.3, 4.0], "free_energy_of_reaction_eV": 1.28}}}}, {"cell": 1, "atoms_M_and_X": [34, 56], "chosen_for": "being typical", "outcome": "The path has one saddle. The barrier counts from another minimum of the molecule's, which lies 0.09 eV under the path's start. M and X stay bonded in the products.", "over_the_free_gas_and_the_bare_film_eV": {"before the top": {"r²SCAN+rVV10": -0.44, "r²SCAN": -0.33, "rev-vdW-DF2": -0.39, "PBE0-D3(BJ)": -0.38}, "top": {"r²SCAN+rVV10": 0.64, "r²SCAN": 0.77, "rev-vdW-DF2": 0.71, "PBE0-D3(BJ)": 0.76}, "products": {"r²SCAN+rVV10": -0.47, "r²SCAN": -0.34, "rev-vdW-DF2": -0.37, "PBE0-D3(BJ)": -0.38}}, "barrier_eV": {"r²SCAN+rVV10": 1.08, "r²SCAN": 1.09, "rev-vdW-DF2": 1.1, "PBE0-D3(BJ)": 1.14}, "r²SCAN+rVV10": {"zero-point_energies_to_add_eV": {"before the top": 0.07, "top": -0.01, "products": 0.1}, "top's_imaginary_wavenumber_with_the_rest_of_the_film_held_per_cm": 907, "bare_film": {"M's_neighbours_Å": "O 1.36, O 1.36, O 1.38", "X's_neighbours_Å": "B 1.36, Si 1.63", "angles_at_X_from_M_degrees": [125], "distances_Å": {"M–X": 1.36}, "Bader_charges": {"M": 2.42, "X": -1.61}, "gap_at_Γ_eV": {"r²SCAN+rVV10": 6.2, "PBE0-D3(BJ)": 8.24}}, "before the top": {"distances_Å": {"M–X": 1.35, "M–Y": 5.56, "Y–H": 0.95, "X–H": 5.03}, "Bader_charges": {"M": 2.42, "X": -1.61, "Y": -0.79, "H": 0.75}, "Y's_neighbours_Å": "H 0.95", "gap_at_Γ_eV": {"r²SCAN+rVV10": 6.2, "PBE0-D3(BJ)": 8.26}}, "top": {"distances_Å": {"M–X": 1.51, "M–Y": 1.69, "Y–H": 1.18, "X–H": 1.21}, "Bader_charges": {"M": 2.44, "X": -1.55, "Y": -0.77, "H": 0.68}, "gap_at_Γ_eV": {"r²SCAN+rVV10": 6.23, "PBE0-D3(BJ)": 8.28}}, "products": {"distances_Å": {"M–X": 1.64, "M–Y": 1.38, "Y–H": 2.73, "X–H": 0.98}, "Bader_charges": {"M": 2.46, "X": -1.49, "Y": -0.86, "H": 0.68}, "Y's_neighbours_Å": "B 1.38", "gap_at_Γ_eV": {"r²SCAN+rVV10": 6.03, "PBE0-D3(BJ)": 8.08}}, "atoms_about_M_at_the_top_Å": "B(M) 0.00 0.00 0.00; O 0.14 -1.34 -0.27; O -0.87 0.47 0.97; O(X) 0.08 0.86 -1.23; F(Y) 1.55 0.60 0.32; H(H) 1.18 0.97 -0.74; B -2.02 -0.14 1.37; Si 1.31 -2.21 0.41; Si -0.62 2.36 -1.35; O -2.22 -1.48 1.25; O 1.65 -1.61 1.86; O -2.15 2.26 -0.93; O 0.25 3.32 -0.41; O -0.40 2.85 -2.86; O 1.60 1.35 -3.67", "rates": {"25 °C": {"log10_prefactor_per_s": 13.1, "log10_rate_once_there_per_s": -5.1, "log10_rate_at_1_bar_per_s": -5.4, "its_range_over_the_methods": [-7.1, -5.4], "free_energy_of_reaction_eV": 0.05}, "400 °C": {"log10_prefactor_per_s": 12.3, "log10_rate_once_there_per_s": 4.2, "log10_rate_at_1_bar_per_s": 0.7, "its_range_over_the_methods": [-0.2, 0.7], "free_energy_of_reaction_eV": 0.63}, "900 °C": {"log10_prefactor_per_s": 12.0, "log10_rate_once_there_per_s": 7.3, "log10_rate_at_1_bar_per_s": 2.8, "its_range_over_the_methods": [2.3, 2.8], "free_energy_of_reaction_eV": 1.38}}}}, {"cell": 1, "atoms_M_and_X": [37, 55], "chosen_for": "a low top", "outcome": "The path has one saddle. The barrier counts from another minimum of the molecule's, which lies 0.14 eV under the path's start.", "over_the_free_gas_and_the_bare_film_eV": {"before the top": {"r²SCAN+rVV10": -0.59, "r²SCAN": -0.45, "rev-vdW-DF2": -0.48, "PBE0-D3(BJ)": -0.45}, "top": {"r²SCAN+rVV10": 0.29, "r²SCAN": 0.43, "rev-vdW-DF2": 0.34, "PBE0-D3(BJ)": 0.44}, "products": {"r²SCAN+rVV10": -0.79, "r²SCAN": -0.65, "rev-vdW-DF2": -0.61, "PBE0-D3(BJ)": -0.66}}, "barrier_eV": {"r²SCAN+rVV10": 0.88, "r²SCAN": 0.88, "rev-vdW-DF2": 0.82, "PBE0-D3(BJ)": 0.89}, "r²SCAN+rVV10": {"zero-point_energies_to_add_eV": {"before the top": 0.07, "top": -0.02, "products": 0.09}, "top's_imaginary_wavenumber_with_the_rest_of_the_film_held_per_cm": 862, "bare_film": {"M's_neighbours_Å": "O 1.36, O 1.37, O 1.37", "X's_neighbours_Å": "B 1.37, Si 1.63", "angles_at_X_from_M_degrees": [124], "distances_Å": {"M–X": 1.37}, "Bader_charges": {"M": 2.43, "X": -1.62}, "gap_at_Γ_eV": {"r²SCAN+rVV10": 6.2, "PBE0-D3(BJ)": 8.24}}, "before the top": {"distances_Å": {"M–X": 1.38, "M–Y": 2.77, "Y–H": 0.95, "X–H": 2.92}, "Bader_charges": {"M": 2.44, "X": -1.62, "Y": -0.8, "H": 0.76}, "Y's_neighbours_Å": "H 0.95", "gap_at_Γ_eV": {"r²SCAN+rVV10": 6.16, "PBE0-D3(BJ)": 8.21}}, "top": {"distances_Å": {"M–X": 1.54, "M–Y": 1.71, "Y–H": 1.15, "X–H": 1.24}, "Bader_charges": {"M": 2.45, "X": -1.55, "Y": -0.77, "H": 0.69}, "gap_at_Γ_eV": {"r²SCAN+rVV10": 6.22, "PBE0-D3(BJ)": 8.27}}, "products": {"distances_Å": {"M–X": 2.4, "M–Y": 1.35, "Y–H": 2.42, "X–H": 0.97}, "Bader_charges": {"M": 2.46, "X": -1.45, "Y": -0.85, "H": 0.66}, "Y's_neighbours_Å": "B 1.35", "gap_at_Γ_eV": {"r²SCAN+rVV10": 6.26, "PBE0-D3(BJ)": 8.31}}, "atoms_about_M_at_the_top_Å": "B(M) 0.00 0.00 0.00; O -0.06 0.26 1.34; O -0.93 0.48 -0.89; O(X) 1.42 -0.10 -0.60; F(Y) 0.04 -1.70 -0.15; H(H) 1.05 -1.28 -0.52; Si -1.74 1.83 -1.26; Si 1.99 0.72 -1.91; Si -0.49 1.16 2.60; O 1.69 2.29 -1.64; O 1.19 0.23 -3.24; O 3.56 0.42 -2.06; O -2.32 -3.40 0.59; B -1.73 -3.86 -0.56", "rates": {"25 °C": {"log10_prefactor_per_s": 13.7, "log10_rate_once_there_per_s": -1.2, "log10_rate_at_1_bar_per_s": -1.2, "its_range_over_the_methods": [-1.7, -0.3], "free_energy_of_reaction_eV": -0.29}, "400 °C": {"log10_prefactor_per_s": 12.8, "log10_rate_once_there_per_s": 6.2, "log10_rate_at_1_bar_per_s": 3.5, "its_range_over_the_methods": [2.4, 3.5], "free_energy_of_reaction_eV": 0.25}, "900 °C": {"log10_prefactor_per_s": 12.5, "log10_rate_once_there_per_s": 8.8, "log10_rate_at_1_bar_per_s": 4.4, "its_range_over_the_methods": [3.8, 4.4], "free_energy_of_reaction_eV": 0.93}}}}, {"cell": 2, "atoms_M_and_X": [32, 72], "chosen_for": "being typical", "outcome": "The path has one saddle. The barrier counts from another minimum of the molecule's, which lies 0.05 eV under the path's start.", "over_the_free_gas_and_the_bare_film_eV": {"before the top": {"r²SCAN+rVV10": -0.43, "r²SCAN": -0.29, "rev-vdW-DF2": -0.34, "PBE0-D3(BJ)": -0.29}, "top": {"r²SCAN+rVV10": 0.64, "r²SCAN": 0.8, "rev-vdW-DF2": 0.65, "PBE0-D3(BJ)": 0.83}, "products": {"r²SCAN+rVV10": -0.35, "r²SCAN": -0.19, "rev-vdW-DF2": -0.22, "PBE0-D3(BJ)": -0.15}}, "barrier_eV": {"r²SCAN+rVV10": 1.07, "r²SCAN": 1.09, "rev-vdW-DF2": 0.98, "PBE0-D3(BJ)": 1.12}, "r²SCAN+rVV10": {"zero-point_energies_to_add_eV": {"before the top": 0.07, "top": -0.02, "products": 0.08}, "top's_imaginary_wavenumber_with_the_rest_of_the_film_held_per_cm": 917, "bare_film": {"M's_neighbours_Å": "O 1.35, O 1.36, O 1.37", "X's_neighbours_Å": "B 1.36, Si 1.61", "angles_at_X_from_M_degrees": [143], "distances_Å": {"M–X": 1.36}, "Bader_charges": {"M": 2.43, "X": -1.63}, "gap_at_Γ_eV": {"r²SCAN+rVV10": 6.21, "PBE0-D3(BJ)": 8.25}}, "before the top": {"distances_Å": {"M–X": 1.35, "M–Y": 3.07, "Y–H": 0.94, "X–H": 3.16}, "Bader_charges": {"M": 2.44, "X": -1.63, "Y": -0.78, "H": 0.75}, "Y's_neighbours_Å": "H 0.94", "gap_at_Γ_eV": {"r²SCAN+rVV10": 6.23, "PBE0-D3(BJ)": 8.28}}, "top": {"distances_Å": {"M–X": 1.52, "M–Y": 1.68, "Y–H": 1.16, "X–H": 1.23}, "Bader_charges": {"M": 2.44, "X": -1.56, "Y": -0.78, "H": 0.69}, "gap_at_Γ_eV": {"r²SCAN+rVV10": 6.16, "PBE0-D3(BJ)": 8.2}}, "products": {"distances_Å": {"M–X": 2.18, "M–Y": 1.36, "Y–H": 2.56, "X–H": 0.97}, "Bader_charges": {"M": 2.44, "X": -1.44, "Y": -0.86, "H": 0.66}, "Y's_neighbours_Å": "B 1.36", "gap_at_Γ_eV": {"r²SCAN+rVV10": 6.14, "PBE0-D3(BJ)": 8.18}}, "atoms_about_M_at_the_top_Å": "B(M) 0.00 0.00 0.00; O 0.33 -0.95 0.94; O -1.27 0.54 0.00; O(X) 0.59 -0.23 -1.38; F(Y) 1.18 1.20 0.11; H(H) 1.26 0.70 -0.93; B 0.68 -0.89 2.26; Si -1.79 1.97 -0.50; Si 0.02 -0.48 -2.91; O 1.18 0.23 2.86; O -0.70 2.63 -1.53; O -1.38 0.28 -3.17; O -0.18 -2.07 -3.08; O 1.14 0.13 -3.89; O 1.65 3.69 -0.75", "rates": {"25 °C": {"log10_prefactor_per_s": 13.3, "log10_rate_once_there_per_s": -4.8, "log10_rate_at_1_bar_per_s": -5.2, "its_range_over_the_methods": [-8.2, -5.0], "free_energy_of_reaction_eV": 0.13}, "400 °C": {"log10_prefactor_per_s": 12.4, "log10_rate_once_there_per_s": 4.4, "log10_rate_at_1_bar_per_s": 0.7, "its_range_over_the_methods": [-0.7, 0.7], "free_energy_of_reaction_eV": 0.66}, "900 °C": {"log10_prefactor_per_s": 12.1, "log10_rate_once_there_per_s": 7.5, "log10_rate_at_1_bar_per_s": 2.8, "its_range_over_the_methods": [2.0, 2.8], "free_energy_of_reaction_eV": 1.33}}}}, {"cell": 2, "atoms_M_and_X": [38, 61], "chosen_for": "being typical", "outcome": "The path has one saddle. The barrier counts from another minimum of the molecule's, which lies 0.09 eV under the path's start. M and X stay bonded in the products.", "over_the_free_gas_and_the_bare_film_eV": {"before the top": {"r²SCAN+rVV10": -0.48, "r²SCAN": -0.35, "rev-vdW-DF2": -0.39, "PBE0-D3(BJ)": -0.37}, "top": {"r²SCAN+rVV10": 0.61, "r²SCAN": 0.75, "rev-vdW-DF2": 0.65, "PBE0-D3(BJ)": 0.76}, "products": {"r²SCAN+rVV10": -0.19, "r²SCAN": -0.03, "rev-vdW-DF2": -0.15, "PBE0-D3(BJ)": -0.02}}, "barrier_eV": {"r²SCAN+rVV10": 1.09, "r²SCAN": 1.09, "rev-vdW-DF2": 1.05, "PBE0-D3(BJ)": 1.14}, "r²SCAN+rVV10": {"zero-point_energies_to_add_eV": {"before the top": 0.08, "top": -0.02, "products": 0.11}, "top's_imaginary_wavenumber_with_the_rest_of_the_film_held_per_cm": 869, "bare_film": {"M's_neighbours_Å": "O 1.36, O 1.36, O 1.37", "X's_neighbours_Å": "B 1.36, Si 1.61", "angles_at_X_from_M_degrees": [145], "distances_Å": {"M–X": 1.36}, "Bader_charges": {"M": 2.43, "X": -1.63}, "gap_at_Γ_eV": {"r²SCAN+rVV10": 6.21, "PBE0-D3(BJ)": 8.25}}, "before the top": {"distances_Å": {"M–X": 1.36, "M–Y": 3.89, "Y–H": 0.95, "X–H": 3.28}, "Bader_charges": {"M": 2.43, "X": -1.63, "Y": -0.8, "H": 0.76}, "Y's_neighbours_Å": "H 0.95", "gap_at_Γ_eV": {"r²SCAN+rVV10": 6.18, "PBE0-D3(BJ)": 8.22}}, "top": {"distances_Å": {"M–X": 1.52, "M–Y": 1.7, "Y–H": 1.17, "X–H": 1.2}, "Bader_charges": {"M": 2.44, "X": -1.56, "Y": -0.77, "H": 0.7}, "gap_at_Γ_eV": {"r²SCAN+rVV10": 6.17, "PBE0-D3(BJ)": 8.21}}, "products": {"distances_Å": {"M–X": 1.69, "M–Y": 1.39, "Y–H": 2.42, "X–H": 0.98}, "Bader_charges": {"M": 2.46, "X": -1.46, "Y": -0.86, "H": 0.67}, "Y's_neighbours_Å": "B 1.39", "gap_at_Γ_eV": {"r²SCAN+rVV10": 6.05, "PBE0-D3(BJ)": 8.08}}, "atoms_about_M_at_the_top_Å": "B(M) 0.00 0.00 0.00; O -0.51 0.61 -1.12; O 0.34 -1.34 -0.03; O(X) -0.60 0.49 1.31; F(Y) 1.32 0.94 0.51; H(H) 0.48 1.02 1.32; Si 0.91 -2.32 -1.19; Si -0.47 1.78 -2.20; Si -1.82 0.30 2.38; O -2.52 -1.11 2.08; O 3.44 -0.66 0.23; O -2.89 1.51 2.23; O -1.16 0.42 3.87", "rates": {"25 °C": {"log10_prefactor_per_s": 13.5, "log10_rate_once_there_per_s": -4.9, "log10_rate_at_1_bar_per_s": -5.0, "its_range_over_the_methods": [-7.0, -5.0], "free_energy_of_reaction_eV": 0.34}, "400 °C": {"log10_prefactor_per_s": 12.6, "log10_rate_once_there_per_s": 4.5, "log10_rate_at_1_bar_per_s": 1.0, "its_range_over_the_methods": [-0.2, 1.0], "free_energy_of_reaction_eV": 0.93}, "900 °C": {"log10_prefactor_per_s": 12.3, "log10_rate_once_there_per_s": 7.7, "log10_rate_at_1_bar_per_s": 3.0, "its_range_over_the_methods": [2.3, 3.0], "free_energy_of_reaction_eV": 1.68}}}}, {"cell": 3, "atoms_M_and_X": [35, 82], "chosen_for": "low products", "outcome": "The path has one saddle. The barrier counts from another minimum of the molecule's, which lies 0.21 eV under the path's start.", "over_the_free_gas_and_the_bare_film_eV": {"before the top": {"r²SCAN+rVV10": -0.56, "r²SCAN": -0.42, "rev-vdW-DF2": -0.47, "PBE0-D3(BJ)": -0.45}, "top": {"r²SCAN+rVV10": 0.38, "r²SCAN": 0.51, "rev-vdW-DF2": 0.4, "PBE0-D3(BJ)": 0.52}, "products": {"r²SCAN+rVV10": -1.04, "r²SCAN": -0.91, "rev-vdW-DF2": -0.93, "PBE0-D3(BJ)": -0.92}}, "barrier_eV": {"r²SCAN+rVV10": 0.94, "r²SCAN": 0.93, "rev-vdW-DF2": 0.88, "PBE0-D3(BJ)": 0.97}, "r²SCAN+rVV10": {"zero-point_energies_to_add_eV": {"before the top": 0.07, "top": -0.03, "products": 0.11}, "top's_imaginary_wavenumber_with_the_rest_of_the_film_held_per_cm": 937, "bare_film": {"M's_neighbours_Å": "O 1.35, O 1.37, O 1.38", "X's_neighbours_Å": "B 1.37, B 1.38", "angles_at_X_from_M_degrees": [130], "distances_Å": {"M–X": 1.38}, "Bader_charges": {"M": 2.43, "X": -1.63}, "gap_at_Γ_eV": {"r²SCAN+rVV10": 6.21, "PBE0-D3(BJ)": 8.28}}, "before the top": {"distances_Å": {"M–X": 1.38, "M–Y": 4.8, "Y–H": 0.95, "X–H": 5.11}, "Bader_charges": {"M": 2.43, "X": -1.63, "Y": -0.81, "H": 0.77}, "Y's_neighbours_Å": "H 0.95", "gap_at_Γ_eV": {"r²SCAN+rVV10": 6.22, "PBE0-D3(BJ)": 8.3}}, "top": {"distances_Å": {"M–X": 1.54, "M–Y": 1.69, "Y–H": 1.17, "X–H": 1.22}, "Bader_charges": {"M": 2.44, "X": -1.56, "Y": -0.77, "H": 0.7}, "gap_at_Γ_eV": {"r²SCAN+rVV10": 6.35, "PBE0-D3(BJ)": 8.4}}, "products": {"distances_Å": {"M–X": 2.6, "M–Y": 1.34, "Y–H": 3.2, "X–H": 0.97}, "Bader_charges": {"M": 2.46, "X": -1.44, "Y": -0.85, "H": 0.66}, "Y's_neighbours_Å": "B 1.34", "gap_at_Γ_eV": {"r²SCAN+rVV10": 6.35, "PBE0-D3(BJ)": 8.39}}, "atoms_about_M_at_the_top_Å": "B(M) 0.00 0.00 0.00; O -1.36 0.13 0.04; O 0.77 1.13 -0.20; O(X) 0.68 -1.00 0.96; F(Y) 0.41 -1.15 -1.16; H(H) 0.77 -1.55 -0.12; B 0.38 -1.32 2.29; Si 2.17 1.61 0.45; Si -2.84 -0.42 -0.24; O -0.90 -1.53 2.65; O 1.37 -1.48 3.19", "rates": {"25 °C": {"log10_prefactor_per_s": 13.6, "log10_rate_once_there_per_s": -2.2, "log10_rate_at_1_bar_per_s": -2.2, "its_range_over_the_methods": [-3.0, -1.3], "free_energy_of_reaction_eV": -0.54}, "400 °C": {"log10_prefactor_per_s": 12.7, "log10_rate_once_there_per_s": 5.7, "log10_rate_at_1_bar_per_s": 2.9, "its_range_over_the_methods": [1.9, 2.9], "free_energy_of_reaction_eV": 0.0}, "900 °C": {"log10_prefactor_per_s": 12.4, "log10_rate_once_there_per_s": 8.4, "log10_rate_at_1_bar_per_s": 4.1, "its_range_over_the_methods": [3.5, 4.1], "free_energy_of_reaction_eV": 0.68}}}}], "run_times": ["r²SCAN+rVV10 relaxation of the film alone, in VASP, 3 runs (110 atoms): 258 to 313 s each on 16 vCPUs (AMD EPYC).", "a search for the reaction's paths with the learned potential PET-MAD and D3(BJ), 3 runs (112 atoms): 2,661 to 2,894 s each on 8 vCPUs (AMD EPYC).", "r²SCAN+rVV10 search for the saddle and its two sides, in VASP, with the learned potential PET-MAD choosing the steps, 6 runs (112 atoms): 1,556 to 2,789 s each on 16 vCPUs (AMD EPYC, Intel Xeon).", "r²SCAN+rVV10 relaxation of the products, in VASP, with the learned potential PET-MAD choosing the steps, 6 runs (112 atoms): 195 to 326 s each on 16 vCPUs (AMD EPYC, Intel Xeon).", "r²SCAN+rVV10 relaxation of the film once the gas is taken out, in VASP, with the learned potential PET-MAD choosing the steps, 6 runs (110 atoms): 202 to 396 s each on 16 vCPUs (AMD EPYC, Intel Xeon).", "a search for the molecule's other poses with the learned potential PET-MAD and D3(BJ), 6 runs (112 atoms): 63 to 133 s each on 4 vCPUs (AMD EPYC, Intel Xeon).", "single points in r²SCAN+rVV10, then rev-vdW-DF2, then r²SCAN, then PBE0-D3(BJ), in VASP, 22 runs (2 to 112 atoms): 238 to 1,909 s each on 16 vCPUs (AMD EPYC, Intel Xeon).", "r²SCAN+rVV10 vibrations of the reacting atoms, by finite differences, in VASP, 24 runs (110 to 112 atoms): 612 to 1,944 s each on 16 vCPUs (AMD EPYC, Intel Xeon).", "r²SCAN+rVV10 single points with no spin, opposed spins and as a triplet, in VASP, 12 runs (112 atoms): 547 to 2,763 s each on 16 vCPUs (AMD EPYC, Intel Xeon).", "r²SCAN+rVV10 relaxation of the intact molecule, in VASP, with the learned potential PET-MAD choosing the steps (112 atoms): 173 s on 16 vCPUs (AMD EPYC).", "r²SCAN+rVV10 relaxation and vibrations of the free gas, in VASP (2 atoms): 341 s on 16 vCPUs (Intel Xeon)."]}